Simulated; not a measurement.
{"formula": "Sc3AgAu2", "space_group": "P4/mmm", "property": "vacancy", "of": {"defect": "Sc vacancy", "site": ["Sc", "1a", 0, 0, 0], "charge": 0}, "method": {"name": "r²SCAN supercell, relaxed in a fixed cell", "program": "dft", "known_error": "In 25 pure metals the vacancy's energy was 0.3 eV from the measured one on average and up to 1.1 eV off; no alloy or metallic compound was checked, and of magnetic compounds only two oxides, whose O vacancies were 0.3 and 0.9 eV too high."}, "notes": ["It is in a supercell of 48 atoms that repeats every 9.6 Å.", "In the compound the chemical potential of Sc is at most its element's, and wherever it is lower, the vacancy costs less by as much.", "An element's sites are numbered in the order in which the structure lists them.", "The values leave out spin–orbit coupling."], "structure": {"cell": {"a": 3.401, "c": 10.134}, "sites": [["Sc", "1a", 0, 0, 0], ["Sc", "2g", 0, 0, 0.3295], ["Ag", "1d", 0.5, 0.5, 0.5], ["Au", "2h", 0.5, 0.5, 0.1668]], "relaxed_in": "r²SCAN", "starting_structure": "a calculated one from the Alexandria database"}, "values": {"formation_energy_with_its_atom_put_in_its_element_eV": 1.73, "the_same_with_no_atom_moved_eV": 2.36, "element_as": "hcp Sc (space group P6_3/mmc, ferromagnetic in r²SCAN, unlike the real metal; the moments lower that metal by about 40 meV per Sc atom)", "change_of_net_moment_muB": 0.0}, "ground_state": {"method": "r²SCAN", "program": "dft", "energy_above_hull_meV_per_atom": 16, "magnetic_order": "none"}, "notes_on_the_results": {"notes": ["Of the sites that DFT relaxed, the cheapest is Sc1.", "Relaxing moves the nearest atoms: 8 Au by 0.26 Å outwards; 6 Sc by 0.22 to 0.36 Å inwards.", "One Ag lies 7.4 Å away, about as far as the supercell reaches, yet its bond to one Ag, which is 5.6 Å from the defect, goes from 3.40 to 3.63 Å. So the distortion may be that of the defect and its copies together, and a lone one's may differ. A learned potential (PET-OMat) gave DFT its first guesses, and found no other low minimum by pushing the atoms around this vacancy. From the undistorted crystal, DFT reached the same energy. Also relaxed: Sc2, 0.24 eV higher (its largest move is Sc's 0.32 Å). That comparison is only on the relaxation's coarser k-points."]}, "run_times": {"this_property": ["The learned potential PET-OMat, relaxations of a supercell with a vacancy (47 atoms, 2 defect positions): 38 s on 16 vCPUs (AMD EPYC).", "r²SCAN relaxation in a fixed cell, 5 runs (3×3×3 k-mesh): from 19 s (48 atoms, 5 steps) to 40 s (47 atoms, 6 steps) on 16 vCPUs (AMD EPYC), summing to 2.4 min.", "r²SCAN single point, 11 runs (47 atoms): from 14 s (3×3×3 k-mesh) to 53 s (3×3×3 k-mesh, spin-polarised) on 16 vCPUs (AMD EPYC), summing to 6.2 min.", "r²SCAN single point, 2 runs (6 atoms): 4 s (216 k-points) and 9 s (1,200 k-points) on 4 vCPUs (AMD EPYC).", "Together these used 2.5 vCPU-hours.", "Its runs, timed or not, include those on the perfect crystal, but not any shared ones behind its element's energy."]}}